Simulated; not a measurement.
{"formula": "Ti5Mn4In", "space_group": "P4/mmm", "property": "plasma frequency and Fermi velocity", "method": {"name": "r²SCAN", "program": "The DFT code and BoltzTraP2 26.3.1", "known_error": "In our tests on 28 metals, its plasma frequencies missed the measured ones by 13% in the median and were mostly too high, most of all in the magnets Fe and FeSn, at 1.7 and 2.6 times the measured."}, "notes": ["BoltzTraP2 interpolated the bands from 344 irreducible k-points. The sums over the Fermi surface are at 300 K, without spin–orbit coupling. The plasma frequency is Drude's, unscreened. All electrons are taken to have one mean free path λ, which isn't calculated. Correlations that make electrons heavier are left out.", "These are the figures of the magnetic order that is given, and can change much with that order.", "The remaining notes are on the crystal's structure and ground state.", "r²SCAN can give a metal moments that are too large, or that the real one lacks, and can choose the wrong order."], "caution": "The crystal's structure or ground state is in some doubt; see the notes after the results.", "structure": {"cell": {"a": 3.052, "c": 15.793}, "sites": [["Ti", "1a", 0, 0, 0], ["Ti", "2g", 0, 0, 0.1944], ["Ti", "2g", 0, 0, 0.3722], ["Mn", "2h", 0.5, 0.5, 0.0945], ["Mn", "2h", 0.5, 0.5, 0.2889], ["In", "1d", 0.5, 0.5, 0.5]], "relaxed_in": "r²SCAN", "starting_structure": "a calculated one from the Open Quantum Materials Database"}, "values": {"plasma_frequency_eV": 3.16, "rms_fermi_velocity_1e5_m_per_s": 3.04, "resistivity_times_mean_free_path_1e-16_ohm_m2": 16.3, "lowest_plasma_frequency_eV": 2.18, "highest_plasma_frequency_eV": 3.55, "resistivity_times_mean_free_path_along_best_axis_1e-16_ohm_m2": 12.7, "resistivity_times_mean_free_path_along_worst_axis_1e-16_ohm_m2": 38.7, "spin_polarisation_of_current_percent": -19}, "ground_state": {"method": "r²SCAN", "program": "dft", "energy_above_hull_meV_per_atom": 28, "magnetic_order": "ferrimagnetic", "kind_of_order_is_decided_in_this_method": false}, "notes_on_the_results": {"notes": ["The plasma frequency is 3.55 eV in the ab plane and 2.18 along c, with a root mean square of 3.16.", "The resistivity times λ is 12.7 × 10⁻¹⁶ Ω m² in the ab plane and 38.7 along c, with a harmonic mean of 16.3.", "The mean plasma frequency is 2.02 eV for the majority spin and 2.43 eV for the minority spin, which add in squares. In these sums the two spins have 0.14 and 0.46 states per eV and atom, with root-mean-square velocities of 3.97 and 2.68 × 10⁵ m/s. With one relaxation time, the current's spin polarisation is 19%, in favour of the minority spin.", "The remaining notes are on the crystal's structure and ground state.", "The magnetic order is undecided, since the lowest states are too close to rank with confidence."]}, "run_times": {"this_property": ["r²SCAN single point with band energies, 5 runs (10 atoms, 576 k-points, spin-polarised): from 19 s (bands at 63 k-points) to 37 s (bands at 320 k-points) on 16 vCPUs (AMD EPYC), summing to 2.4 min.", "BoltzTraP2, band interpolation and Boltzmann transport, 3 runs (10 atoms): from 5 s (19 bands, 63 irreducible k-points) to 7 s (19 bands, 344 irreducible k-points) on 4 vCPUs (AMD EPYC), summing to 17 s.", "Together these used 39 vCPU-minutes."]}}